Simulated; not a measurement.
{"formula": "CsCoMnCl6", "space_group": "C2", "property": "electric field gradients and quadrupole couplings", "method": {"name": "r²SCAN+U+rVV10 (U = 2.3 eV on Co and 1.7 eV on Mn)", "program": "dft", "known_error": "In our tests on 74 crystals, none a known magnet or with a U, 83 quadrupole couplings lay typically 10% from the measured ones, but small ones can be far off, and in four salts with nearly degenerate d orbitals Fe's Mössbauer splittings were mostly 1.6 to 3 times too large."}, "notes": ["The gradients are for atoms at rest. Vzz is the tensor's principal value of largest size. A coupling is the size of eQVzz/h, for the isotope's tabulated quadrupole moment Q (Stone, IAEA, INDC(NDS)-0833, 2021). A site's number counts its element's sites in the structure's order.", "The gradients are those of the magnetic state, whose order, uneven filling of the orbitals or slight distortion can give a site a gradient or an asymmetry that the structure's symmetry forbids. Where it makes a site's atoms differ, the largest is given. An NQR line leaves out the hyperfine field of that order, which would split it.", "The remaining notes are on the crystal's structure and ground state.", "In our tests on five chlorides and bromides, the gap in r²SCAN with a U was up to 1.5 eV too narrow.", "r²SCAN+U+rVV10 can choose the wrong magnetic order, or give one to a crystal that really has none."], "caution": "The crystal's structure or ground state is in some doubt; see the notes after the results.", "structure": {"cell": {"a": 6.145, "b": 11.09, "c": 7.783, "beta": 92.09}, "sites": [["Cs", "2a", 0, 0, 0], ["Co", "2b", 0, 0.3426, 0.5], ["Mn", "2b", 0, 0.6662, 0.5], ["Cl", "4c", 0.1354, 0.4976, 0.3214], ["Cl", "4c", 0.308, 0.6807, 0.672], ["Cl", "4c", 0.1843, 0.808, 0.3142]], "relaxed_in": "r²SCAN+U+rVV10 (U = 2.3 eV on Co and 1.7 eV on Mn)", "starting_structure": "a calculated one from the Alexandria database"}, "values": {"sites": {"Cs": {"Vzz_1e21_V_per_m2": -8.31, "asymmetry": 0.04, "isotope": "133Cs", "quadrupole_coupling_size_MHz": 0.69, "highest_NQR_line_MHz": 0.148}, "Co": {"Vzz_1e21_V_per_m2": -8.57, "asymmetry": 0.28, "isotope": "59Co", "quadrupole_coupling_size_MHz": 87.0, "highest_NQR_line_MHz": 18.5}, "Mn": {"Vzz_1e21_V_per_m2": 4.91, "asymmetry": 0.04, "isotope": "55Mn", "quadrupole_coupling_size_MHz": 39.2, "highest_NQR_line_MHz": 11.8}, "Cl1": {"Vzz_1e21_V_per_m2": -8.71, "asymmetry": 0.45, "Vzz_axis": "at 89° to its shortest bond (to Co)", "isotope": "35Cl", "quadrupole_coupling_size_MHz": 17.2, "highest_NQR_line_MHz": 8.89}, "Cl2": {"Vzz_1e21_V_per_m2": 15.3, "asymmetry": 0.59, "Vzz_axis": "towards a neighbouring Mn", "isotope": "35Cl", "quadrupole_coupling_size_MHz": 30.2, "highest_NQR_line_MHz": 16.0}, "Cl3": {"Vzz_1e21_V_per_m2": -8.84, "asymmetry": 0.67, "Vzz_axis": "at 89° to its shortest bond (to Co)", "isotope": "35Cl", "quadrupole_coupling_size_MHz": 17.5, "highest_NQR_line_MHz": 9.38}}}, "ground_state": {"method": "r²SCAN+U+rVV10", "program": "dft", "energy_above_hull_meV_per_atom": 63, "magnetic_order": "antiferromagnetic", "kind_of_order_is_decided_in_this_method": false}, "notes_on_the_results": {"notes": ["By Löwdin's projections, Cl1's p orbital along the axis of Vzz holds 1.94 electrons, and the two across it 1.81 each on average; Cl2's p orbital along the axis of Vzz holds 1.65 electrons, and the two across it 1.90 each on average; Cl3's p orbital along the axis of Vzz holds 1.94 electrons, and the two across it 1.80 each on average. These counts move charge from anions to cations, so they compare only between sites with like neighbours, and to about 0.03 electron. In our tests such counts followed large changes of a gradient, but not always those of about 10%.", "The remaining notes are on the crystal's structure and ground state.", "The crystal's relaxation moved far from the starting structure.", "The magnetic order is undecided, since the lowest states are too close to rank with confidence.", "The gap depends on the order: in r²SCAN+U+rVV10 and on the same k-points, another state, with a net moment of 1.0 μB per formula unit, has a gap that is 0.05 eV narrower.", "The electrons with a U may settle in several states, and this is the lowest that a search found in this cell."]}, "run_times": {"this_property": ["r²SCAN+U+rVV10 single point with electric field gradients (18 atoms, 80 k-points, spin-polarised): 60 s on 16 vCPUs (AMD EPYC).", "r²SCAN+U+rVV10 single point (18 atoms, 80 k-points, spin-polarised): 1.7 min on 16 vCPUs (Intel Xeon).", "Together these used 43 vCPU-minutes."]}}